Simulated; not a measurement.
{"step": "CoCp(CO)2* + H* → Co(CO)2* + CpH*", "abbreviations": {"CpH": "cyclopentadiene, C5H6", "Cp": "cyclopentadienyl, C5H5"}, "face": "CoSi₂(110)", "about": "Part of a network of reactions for the thermal atomic layer deposition of CoSi2 on itself. The slab was cut from the crystal at rev-vdW-DF2's lattice (a = 5.349 Å), and is 7.6 Å thick, with its lowest 60% of atoms held and Co and Si outermost. In rev-vdW-DF2 its surface energy is 16% above that of the lowest face that was tried, (111), at chemical potentials midway between those of the film's equilibria with its two neighbouring solids. In rev-vdW-DF2's tests of this slab with Cl, CO and an adatom, a finer k-mesh than the energies' moved an energy of adsorption by up to 0.03 eV (1.8%), a wider cell (where the site was the same) by 0.02 eV (1.3%), and more held layers by 0.03 eV (1.8%), where the percentages are of those energies' mean size.", "method": "Plane-wave PAW DFT in our DFT code. rev-vdW-DF2 made the structures and vibrations, from starts that learned potentials proposed, and r²SCAN+rVV10, optB88-vdW and RPBE are single points on those structures. optB88-vdW is close kin to rev-vdW-DF2, so their agreement shows little, and RPBE has no dispersion, so it binds large fragments too weakly. A star marks what is adsorbed. Each fragment is alone in its cell on a clean face, where a film that grows is crowded and rough. Energies are electronic, with no zero-point energy unless they say so. The slab is Co40Si80, with its lowest 72 atoms held, in a cell of 1.62 nm² by 25 Å, with a dipole correction. Its k-mesh is 2×2 shifted for structures and 2×2 shifted for energies, which are extrapolated from a Gaussian smearing of 0.2 eV. Each energy had a search for lower electronic states. rev-vdW-DF2's also tested for a magnet, and the other methods have spin only where it found one. Wavenumbers are with the slab held still, so by the reduced mass the stretch of a bond to one of its atoms is too low, by up to about half where that atom is much the lighter. Reactants and products are each at their lowest found, and apart, from runs that aren't among those timed here. For a metal complex that any cycle doses, a whole silane, H2, O2, O3 and N2O, that is only among the forms in which it lands from the gas. Atoms count as bonded within 1.22 times the sum of their covalent radii plus 0.1 Å, and hollows of different stacking aren't told apart.", "search": "The learned potential PET-MAD began 32 scans, and refined the lowest. Another learned potential climbed from 32 copies of the lowest tops. DFT tried 1 of the lowest paths, and a lower one may exist. Moves between sites and conformers are taken to be faster than the step. One calculator jumped between all these structures, which is the likely cause of any warning on its trajectory's energy.", "known_errors": ["Against 15 barriers of small molecules on Ru, Rh, Ir and NiAl, derived from measurements (three are those of functionals that match molecular beams, one of them RPBE), the mean absolute error was 0.41 eV (46% of the mean size) in rev-vdW-DF2, 0.50 (55%) in r²SCAN+rVV10, 0.35 (39%) in optB88-vdW and 0.16 (18%) in RPBE. On average rev-vdW-DF2 put the 7 from the gas 0.56 eV (77%) too low, the 5 splittings on the surface 0.29 eV (31%) too low and the 3 recombinations 0.28 eV (22%) too high. In rev-vdW-DF2, 29 differences between them of over 0.2 eV (0.87 on average) were 58% off, and 86% had the right sign. So rev-vdW-DF2 missed our pass mark (0.2 eV and 25%, with differences under 50% off and 85% right in sign). RPBE met it. Trends between faces are barely tested. No measured case had a halogen, a precursor or a large ligand, or was on Mo or a silicide.", "In all 26 whole reactions that were checked against tabulated enthalpies (of metal halides, carbonyls and RuO₄), all four methods put the way from the gaseous precursor to the film too far uphill, by a mean 1.6 to 1.9 eV a molecule (47% to 57% of the mean size). Their spread doesn't show this error, and how it's shared among the steps is unknown.", "A random 162 steps were searched again on PET-MAD alone, about three times as hard and from another seed. In rev-vdW-DF2 its top was over 0.1 eV lower (about 14% of a typical barrier) in 24, and that much higher in 11. Only 10 of the lower ones were converged saddles that lead to the products, and those were at most 0.5 eV lower.", "As a test of the program alone, VASP made r²SCAN+rVV10 single points on the same structures for 1099 steps of smaller fragments without spin. Its barriers differed from our DFT code's by a mean 0.004 eV (0.6% of their mean size), and by at most 0.03."], "outcome": "The top is a saddle that was converged on DFT's forces, with a negative curvature along its mode. DFT relaxations from its two sides gave the structures before and after it. Those could stop at 0.05 eV/Å, so either may be a shelf and no true minimum. It's the highest point of a path of several stages, not all of which DFT followed.", "top_above_the_reactants_eV": {"rev-vdW-DF2": 0.77, "r²SCAN+rVV10": 0.91, "optB88-vdW": 0.76, "RPBE": 0.64, "range": "0.27 eV, 35% of their mean size (0.15 eV without RPBE)"}, "reaction_energy_eV": {"rev-vdW-DF2": -0.83, "r²SCAN+rVV10": -0.86, "optB88-vdW": -0.82, "RPBE": -0.98, "range": "0.16 eV, 18% of their mean size (0.04 eV without RPBE)", "signs": "agree"}, "rates": {"about": "By transition-state theory, at kT/h over the highest in free energy of the top and the two sides, with no tunnelling, diffusion or count of equivalent paths. Where two fragments meet, a constant is per site, and is to be multiplied by both coverages. The adsorbate's atoms vibrate harmonically on a rigid slab, with imaginary modes and those under 50 cm⁻¹ raised to that, which understates the entropy of what is loosely bound.", "°C": [200, 300, 400], "forward": {"rev-vdW-DF2_zero_point_change_to_the_top_eV": -0.05, "rev-vdW-DF2_prefactor_over_the_top_at_300_°C_per_s": "2.5e+13", "log10_rate_constant_per_s": {"rev-vdW-DF2": [5.6, 7.0, 8.0], "r²SCAN+rVV10": [4.1, 5.8, 7.0], "optB88-vdW": [5.8, 7.2, 8.1], "RPBE": [7.0, 8.2, 9.0], "range": [2.9, 2.4, 2.0], "range_without_RPBE": [1.7, 1.4, 1.1]}}, "backward": {"rev-vdW-DF2_zero_point_change_to_the_top_eV": -0.17, "rev-vdW-DF2_prefactor_over_the_top_at_300_°C_per_s": "3.3e+13", "log10_rate_constant_per_s": {"rev-vdW-DF2": [-1.8, 1.0, 2.9], "r²SCAN+rVV10": [-3.6, -0.5, 1.6], "optB88-vdW": [-1.5, 1.2, 3.1], "RPBE": [-1.9, 0.9, 2.8], "range": [2.1, 1.7, 1.5], "range_without_RPBE": [2.1, 1.7, 1.5]}}}, "in_rev-vdW-DF2": {"apart": {"CoCp(CO)2*": "Co to 2 Co and 2 Si; C to 1 Si; C to 1 Co", "H*": "H to 1 Co and 1 Si", "Co(CO)2*": "Co to 2 Co and 2 Si", "CpH*": "C to 1 Co (×2); C to 1 Si (×2)"}, "along_the_path": {"before": {"eV_against_the_top_on_the_structures_mesh": -0.07, "parting_Co1–C6_Å": 2.14, "forming_C2–H16_Å": 2.21, "bonded": "Co to 2 Co and 2 Si; C to 1 Co; H to 1 Co and 1 Si"}, "top": {"eV_against_the_top_on_the_structures_mesh": 0.0, "parting_Co1–C6_Å": 2.12, "forming_C2–H16_Å": 1.66, "bonded": "Co to 2 Co and 2 Si; C to 1 Co; H to 1 Co and 1 Si"}, "after": {"eV_against_the_top_on_the_structures_mesh": -0.69, "parting_Co1–C6_Å": 2.15, "forming_C2–H16_Å": 1.1, "bonded": "Co to 2 Co and 2 Si; C to 1 Co"}}, "at_the_top": {"bonds_to_the_slab_Å": {"Co1–Si(s)": [2.23, 2.47], "Co1–Co(s)": [2.5, 2.72], "C12–Co(s)": [1.86], "H16–Co(s)": [1.67], "H16–Si(s)": [1.82]}, "own_bonds_Å": {"Co1–C4": 2.13, "C2–C4": 1.47, "Co1–C6": 2.12, "C4–C6": 1.43, "C6–C8": 1.44, "C2–C10": 1.42, "C8–C10": 1.39, "Co1–C12": 1.99, "C12–O13": 1.18, "Co1–C14": 1.75, "C14–O15": 1.16}, "bader_charge_e": -0.51, "bader_charges_e": {"Co1": 0.33, "C2": -0.06, "C4": -0.12, "C6": -0.11, "C8": -0.03, "C10": -0.03, "C12": 0.76, "O13": -1.11, "C14": 0.93, "O15": -1.11}, "work_function_eV": {"clean": 5.1, "with_it": 4.9}, "d_band_centre_of_the_bonded_atoms_when_clean_eV": -1.16, "largest_move_of_a_slab_atom_Å": 0.14, "wavenumbers_cm-1": "673i 38 57 69 77 86 107 130 152 175 210 230 253 344 351 390 423 477 495 507 548 576 726 771 782 791 806 811 889 939 976 998 1049 1059 1090 1205 1252 1293 1336 1391 1445 1823 1980 3082 3101 3112 3124 3132", "structure_Å": "Co1 0.00 0.00 1.84; C2 0.34 2.93 2.80; H3 1.13 3.69 2.80; C4 0.60 1.54 3.19; H5 1.57 1.24 3.58; C6 -0.66 0.99 3.60; H7 -0.80 0.15 4.27; C8 -1.65 2.02 3.41; H9 -2.72 1.89 3.61; C10 -1.04 3.20 3.01; H11 -1.54 4.14 2.79; C12 -1.50 -1.30 1.96; O13 -2.05 -1.72 2.91; C14 1.07 -1.14 2.63; O15 1.75 -1.89 3.17; H16 0.36 3.05 1.15; Co(s) 0.91 1.88 0.10; Co(s) -1.27 -1.28 0.11; Si(s) 0.97 -0.43 -0.13; Si(s) -1.30 1.09 0.05; Si(s) 1.01 4.21 -0.10"}}, "notes": ["Whatever has over nine atoms other than H is in a wider cell than the rest. Each energy is taken against its own cell's clean slab."], "run_times": ["a search for a fragment's poses with the learned potential PET-MAD (135 atoms): 2,858 s on 16 vCPUs (AMD EPYC).", "a search for a step's saddles with the learned potential PET-MAD (136 atoms): 3,531 s on 16 vCPUs (AMD EPYC).", "rev-vdW-DF2 search for a saddle and its ends in our DFT code, with the learned potential PET-MAD choosing the steps (136 atoms): 4,434 s on 16 vCPUs (Intel Xeon).", "rev-vdW-DF2 relaxation of a slab in our DFT code (120 atoms): 55 s on 16 vCPUs (AMD EPYC).", "rev-vdW-DF2 single point on a slab in our DFT code, with a search for lower electronic states, 3 runs (120 to 136 atoms): 35 to 497 s each on 16 vCPUs (AMD EPYC).", "r²SCAN+rVV10 single point on a slab in our DFT code, with a search for lower electronic states, 2 runs (120 to 136 atoms): 290 to 339 s each on 16 vCPUs (AMD EPYC, Intel Xeon).", "optB88-vdW single point on a slab in our DFT code, with a search for lower electronic states, 2 runs (120 to 136 atoms): 44 to 108 s each on 16 vCPUs (AMD EPYC, Intel Xeon).", "RPBE single point on a slab in our DFT code, with a search for lower electronic states, 2 runs (120 to 136 atoms): 45 to 92 s each on 16 vCPUs (AMD EPYC, Intel Xeon).", "searches for saddles and their ends with a learned potential, and not DFT (136 atoms): 25 s on one shared H100.", "rev-vdW-DF2 force constants of an adsorbate by finite differences in our DFT code, 3 runs (136 atoms): 639 to 1,618 s each on 16 vCPUs (AMD EPYC, Intel Xeon)."]}